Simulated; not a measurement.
{"formula": "BaYPdSe3", "space_group": "P2_1/m", "property": "orbital make-up of the electronic states", "method": {"name": "r²SCAN+rVV10, with Löwdin's projections of the states", "program": "our DFT code", "known_error": "In our tests on 61 crystals, our DFT code and VASP agreed within 0.05 eV on a centre and 1 point on a share nine times in ten, but another choice of orbitals often changes a share by 10 to 60% of itself, and typically moves a centre by 0.1 eV, or by 0.3 for an early metal's d and 0.7 for a metal's p."}, "notes": ["Our DFT code projects the states on free atoms' orbitals, made orthogonal by Löwdin's method, and our own script averages over energy, so counts and shares are approximate.", "A shell's centre is the mean energy of the middle 80% of its filled states, over all its element's atoms, and its marks are the means around their 10% and 90% points. Its count includes its share of the bonds, so a formally empty shell has one too.", "Energies are from the Fermi level, and states are counted down to −12 eV, or −17 for Ba 5p, Y 4d and Se 4p. A shell may have gaps between its marks, so its centre is a mean and needn't be a level. Weight in a distant band can pull a mark far out, and the centre too.", "Densities of states are of both spins, and are converged to about 5%, except beside narrow peaks and in dips. Those at the Fermi level are averaged over about 0.1 eV, so beside a steep edge they take in its tail.", "The rest of the states lies in shells that aren't named, such as most elements' outer s, or in no orbital, as between the atoms. Most metals' empty p shells aren't projected on, so their neighbours' counts and shares take in part of that weight.", "The empty d shell of Ba is projected on for the shares, and not for the counts.", "The d shells of Ba and Y are wide enough to take in part of the neighbours' states, so their weight in the filled states and at the Fermi level can be too high.", "These states are calculated without spin–orbit coupling, which would split Ba 5p and Se 4p."], "structure": {"cell": {"a": 8.615, "b": 4.211, "c": 9.364, "beta": 105.82}, "sites": [["Ba", "2e", 0.1952, 0.25, 0.2398], ["Y", "2e", 0.6812, 0.25, 0.157], ["Pd", "2e", 0.0934, 0.25, 0.5698], ["Se", "2e", 0.1066, 0.25, 0.8718], ["Se", "2e", 0.5486, 0.25, 0.8378], ["Se", "2e", 0.7761, 0.25, 0.4742]], "relaxed_in": "r²SCAN+rVV10", "starting_structure": "a calculated one from the Alexandria database"}, "values": {"filled_shells": {"Ba 5p": {"electrons_per_atom": 6.0, "centre_eV": -13.13, "lower_mark_eV": -13.9, "upper_mark_eV": -12.2}, "Y 4d": {"electrons_per_atom": 1.8, "centre_eV": null, "lower_mark_eV": null, "upper_mark_eV": -1.3}, "Pd 4d": {"electrons_per_atom": 9.2, "centre_eV": -2.56, "lower_mark_eV": -4.7, "upper_mark_eV": -0.7}, "Se 4p": {"electrons_per_atom": 4.9, "centre_eV": -2.82, "lower_mark_eV": -4.6, "upper_mark_eV": -1.0}}, "states_at_the_fermi_level_per_eV_per_atom": 0.23, "mean_states_per_eV_per_atom_in_ranges_from_the_fermi_level": {"−1.5 to 0 eV": 0.57, "−0.3 to 0 eV": 0.27, "0 to 0.3 eV": 0.32, "0 to 1.5 eV": 0.13}, "shares_at_the_fermi_level_percent": {"Se 4p": 45, "Pd 4d": 42, "Y 4d": 4, "Ba 5d": 3, "the rest": 5}, "states_at_the_fermi_level_per_eV_per_atom_of_its_element": {"Ba 5d": 0.043, "Y 4d": 0.061, "Pd 4d": 0.6, "Se 4p": 0.21}}, "ground_state": {"method": "r²SCAN+rVV10", "program": "our DFT code", "energy_above_hull_meV_per_atom": 54, "magnetic_order": "none"}, "notes_on_the_results": {"notes": ["Part of Y 4d lies far down, among the s bands, which pull its lower mark down to −11.4 eV, and can pull its centre too, which comes out at −3.52 eV, so neither is given as a value.", "Within 1.5 eV of the Fermi level the density of states, per eV and atom and averaged over about 0.1 eV, is highest (0.81) at −1.40 eV. Within 1.5 eV of the Fermi level it is lowest (0.050) at +1.25 eV."]}, "run_times": {"this_property": ["Our DFT code, r²SCAN+rVV10 single point with density of states, 2 runs (12 atoms, 180 k-points, 1,024-point k-mesh for the density of states): 90 s to 1.9 min each on 16 vCPUs (Intel Xeon).", "Of these, the runs added for the analysis of the shells (methods run: r²SCAN+rVV10) used 31 vCPU-minutes.", "Of these, the runs added for the analysis of the Fermi level (methods run: r²SCAN+rVV10) used 24 vCPU-minutes.", "A calculation may also rest on runs that weren't added for it."]}}